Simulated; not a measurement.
{"formula": "C2PN3Cl4", "space_group": "Cmcm", "property": "orbital make-up of the electronic states", "method": {"name": "r²SCAN+rVV10, with Löwdin's projections of the states", "program": "our DFT code", "known_error": "In our tests on 61 crystals, our DFT code and VASP agreed within 0.05 eV on a centre and 1 point on a share nine times in ten, but another choice of orbitals often changes a share by 10 to 60% of itself, and typically moves a centre by 0.1 eV, or by 0.3 for an early metal's d and 0.7 for a metal's p."}, "notes": ["Our DFT code projects the states on free atoms' orbitals, made orthogonal by Löwdin's method, and our own script averages over energy, so counts and shares are approximate.", "A shell's centre is the mean energy of the middle 80% of its filled states, over all its element's atoms, and its marks are the means around their 10% and 90% points. Its count includes its share of the bonds, so a formally empty shell has one too.", "What a shell has below the lowest energy that is counted, as in the 2s bands of N, O and F, is left out, so its count can be short.", "Energies are from the valence-band top, and states are counted down to −12 eV. A shell may have gaps between its marks, so its centre is a mean and needn't be a level. Weight in a distant band can pull a mark far out, and the centre too.", "The shares of the highest filled and the lowest empty state are means over any states that are degenerate with them. Those within 0.3 eV can differ, since a flatter band nearby can outweigh that state.", "The rest of the states lies in shells that aren't named, such as most elements' outer s, or in no orbital, as between the atoms.", "The remaining notes are on the crystal's structure and ground state.", "In a crystal of molecules, the gap in r²SCAN+rVV10 was typically 35 to 45% narrower than by G₀W₀ in our tests."], "structure": {"cell": {"a": 6.929, "b": 12.792, "c": 8.566}, "sites": [["C", "8f", 0, 0.2202, 0.1181], ["P", "4c", 0, 0.0486, 0.25], ["N", "4c", 0, 0.2754, 0.25], ["N", "8f", 0, 0.1195, 0.0938], ["Cl", "8f", 0, 0.298, 0.5488], ["Cl", "8g", 0.2263, 0.9547, 0.25]], "relaxed_in": "r²SCAN+rVV10", "starting_structure": "a calculated one from the Materials Project"}, "values": {"filled_shells": {"C 2p": {"electrons_per_atom": 1.9, "centre_eV": -5.55, "lower_mark_eV": -9.3, "upper_mark_eV": -3.0}, "P 3p": {"electrons_per_atom": 1.6, "centre_eV": -6.15, "lower_mark_eV": -8.7, "upper_mark_eV": -2.6}, "N 2p": {"electrons_per_atom": 3.9, "centre_eV": -3.18, "lower_mark_eV": -9.4, "upper_mark_eV": -0.3}, "Cl 3p": {"electrons_per_atom": 5.1, "centre_eV": -2.55, "lower_mark_eV": -5.9, "upper_mark_eV": -1.0}}, "shares_within_0.3_eV_of_the_valence_band_top_percent": {"N 2p": 74, "Cl 3p": 18, "P 3p": 1, "C 2p": 1, "the rest": 6}, "shares_within_0.3_eV_of_the_conduction_band_bottom_percent": {"C 2p": 53, "N 2p": 30, "Cl 3p": 9, "the rest": 8}, "shares_of_the_highest_filled_state_percent": {"N 2p": 73, "Cl 3p": 23, "P 3p": 1, "C 2p": 1, "the rest": 2}, "shares_of_the_lowest_empty_state_percent": {"C 2p": 53, "N 2p": 31, "Cl 3p": 7, "the rest": 8}}, "ground_state": {"method": "r²SCAN+rVV10", "program": "our DFT code", "energy_above_hull_meV_per_atom": 161, "magnetic_order": "none"}, "run_times": {"this_property": ["Our DFT code, r²SCAN+rVV10 single point with density of states (20 atoms, 48 k-points, 567-point k-mesh for the density of states): 38 s on 16 vCPUs (Intel Xeon)."]}}